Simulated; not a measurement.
{"formula": "YScCF2", "space_group": "P3m1", "property": "piezoelectric response", "method": {"name": "r²SCAN, from the Berry phases and stresses of strained cells, the Born charges and the vibrations at Γ, at 0 K", "program": "dft", "known_error": "In our tests of r²SCAN on three crystals like wurtzite, d₃₃ was 2 to 20% from the measured one, and a soft crystal's coefficients, or those whose electrons' and atoms' parts largely cancel, can be much further off."}, "notes": ["The coefficients are the independent ones of one domain, in Voigt's notation, with x along a and y in the plane of a and b. e is for a held strain, and d for a free crystal. Both change sign in the inverted crystal.", "The remaining notes are on the crystal's structure and ground state.", "The gap in r²SCAN is typically 20 to 30% too narrow, by our tests."], "values": {"largest_longitudinal_e_C_per_m2": 0.96, "largest_longitudinal_d_pC_per_N": 6.4, "largest_shear_d_pC_per_N": 12.8, "size_of_hydrostatic_d_pC_per_N": 2.8, "largest_longitudinal_g_mV_m_per_N": 21.3, "largest_thickness_coupling_k2_percent": 1.2, "largest_shear_thickness_coupling_k2_percent": 3.0, "largest_clamped_film_e31f_C_per_m2": 1.26, "largest_harvesting_figure_GPa": 5.5, "e_C_per_m2": {"e15": -0.09, "e22": -0.92, "e31": -0.28, "e33": -0.38}, "d_pC_per_N": {"d15": 1.1, "d22": -6.4, "d31": -0.2, "d33": -2.4}, "elastic_constants_GPa": {"C11": 238, "C12": 91.3, "C13": 91.7, "C33": 143, "C44": 97.4, "C14": -15.5}}, "structure": {"cell": {"a": 3.522, "c": 6.194}, "sites": [["Y", "1a", 0, 0, 0], ["Sc", "1b", "1/3", "2/3", 0.4204], ["C", "1c", "2/3", "1/3", 0.2208], ["F", "1a", 0, 0, 0.5801], ["F", "1b", "1/3", "2/3", 0.8148]], "relaxed_in": "r²SCAN", "starting_structure": "a calculated one from the Open Quantum Materials Database"}, "ground_state": {"method": "r²SCAN", "program": "dft", "energy_above_hull_meV_per_atom": 61, "magnetic_order": "none"}, "notes_on_the_results": {"notes": ["The longitudinal e is largest in size along (x, y, z) = (0.00, 0.99, 0.17), at −0.96 C/m². Of that, −0.12 comes from the electrons with the atoms held, and −0.84 from the atoms' shifts, to which the vibration at 394 cm⁻¹ (89% C, by kinetic energy) gives −0.46.", "A plate's most nearly longitudinal thickness vibration has a coupling k² of up to 1.2%, with the plate's normal along (x, y, z) = (0.00, 1.00, 0.08). Along it, the static permittivity with the cell held is 32.4, and the stiffness against stretching is 244 GPa. A shear thickness vibration's k² is up to 3.0%, with the normal along a. Its motion is along (x, y, z) = (0.00, 0.88, 0.47), with an e of 0.76 C/m² in size and a stiffness at zero field of 65.8 GPa. The static permittivity along that normal is 32.5.", "In a film that its substrate holds in the plane, the transverse coefficient e₃₁,f, which is the charge on its faces for a stretch in the plane, is up to 1.26 C/m² in size, with the film's normal along (x, y, z) = (0.00, −1.00, 0.04). With that normal, e₃₁,f is −1.26 C/m² for a stretch along (x, y, z) = (1.00, 0.00, 0.00), against −0.36 for one across that. Of the −1.26, −0.15 comes from the electrons with the atoms held, and −1.11 from the atoms' shifts, to which the vibration at 394 cm⁻¹ (89% C, by kinetic energy) gives −0.88. The harvesting figure e₃₁,f²/ε is up to 5.5 GPa, with the normal along (x, y, z) = (0.00, −1.00, 0.06), where the film's relative permittivity is 32.9.", "In size, the largest longitudinal d is 6.4 pC/N, along (x, y, z) = (0.00, −1.00, 0.05). The largest voltage coefficient g of a plate with electrodes on its faces, which is d over the free crystal's permittivity, both along its normal, is 21.3 mV m/N, along (x, y, z) = (0.00, −1.00, 0.07). The largest shear coefficient of any cut is 12.8 pC/N in size, with the field along a, and the shear in a plane that contains the field. The hydrostatic coefficient, which is the polarisation that an equal pressure on all sides gives, is 2.8 pC/N in size. For a field along the polar axis, in whichever sense gives the larger result, the least of the three principal strain coefficients is 0.2 pC/N. That is no further from zero than its error of 0.8 pC/N, so its sign isn't settled."]}, "run_times": {"this_property": ["r²SCAN DFPT Γ-point phonons, permittivity and Born charges with their ground state (5 atoms, 243 k-points, further k-points of its own for the field's response): 58 s on 4 vCPUs (Intel Xeon).", "r²SCAN single point with Berry-phase polarisation, 5 runs (5 atoms, 600 k-points): 11 to 27 s each on 4 vCPUs (Intel Xeon), summing to 91 s.", "Together these used 9.9 vCPU-minutes."]}}